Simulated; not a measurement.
{"property": "binding energies and charge levels of a defect pair", "host": "rhombohedral LaAlO₃", "formula": "LaAlO3", "space_group": "R-3c", "defect": "a vacancy of O next to a vacancy of O", "symbol": "v_O–v_O", "method": "The defects' values and the gaps are calculated by DFT, and not measured. The main ones are the hybrid HSE06's, with PBE0's and r²SCAN's beside them where those were obtained. The program is the DFT code, a plane-wave PAW code, at 420 eV, with one mean-value k-point in each supercell. In every functional the cell is held at r²SCAN's lattice, and the host's sites and the distances between them are r²SCAN's. At each charge r²SCAN relaxed many starts in the small cell (sites, bonds made or broken, spins and random moves), and the best of those in the main cell. HSE06 then relaxed the best few at the charges that might be stable, with further starts where a carrier might settle on one atom. PBE0, whose gap is wider, relaxed HSE06's lowest states again. Charged cells have Kumagai and Oba's correction (Phys. Rev. B 89, 195205), by our own code, with the static permittivity. Band edges are the perfect crystal's in the same functional, a hybrid's from a coarse mesh plus r²SCAN's change to a fine one, and they aren't shifted to the measured gap. A hybrid's band edges have the atoms where its own relaxed perfect supercell has them. As a check of the size, r²SCAN's lowest structures were relaxed again in the large cell. There is no spin–orbit coupling, dispersion term or vibrational energy. Each run's spin is collinear and fixed. Open shells with no net spin were tried only on dangling bonds in a covalent crystal, or where some moments had turned over by themselves. Holes on separate anions were mostly tried only with parallel spins, so their net spin is undecided.", "known_error": "Against 60 measured levels of pairs, most of them in Si and none a deep one in an oxide, this method's HSE06 missed by 0.09 eV on average and by at most 0.42, so close levels or spins may be in the wrong order, and 14 of the 60 came out metastable or at or beyond a band's edge. Against 18 measured binding energies HSE06 missed by 0.21 eV on average and by at most 0.74, nearly always binding too strongly. Other functionals' values weren't checked against measurements. Levels in wide-gap oxides and nitrides are probably less sure, since they move with the share of exact exchange. The large cell moved about 95% of r²SCAN's levels and bindings by 0.09 eV or less, though it tends to move a layered host's further. Searching 61 defects again, with three times the random moves, found a lower state in HSE06 for 5 of them, by 0.2 to 0.5 eV, and at 7 of 183 stable charges.", "definitions": "The two parts are nearest neighbours of their kinds of site, and an interstitial lies beside its partner or on an atom beside it. A binding energy is the separate parts' energy less the pair's, so it's positive where they attract. At a fixed charge the parts share it in the cheapest way that their counted states allow, which may leave a hole (h⁺) or an electron (e⁻) to the crystal. At a given Fermi level each has its own stable charge, and electrons come and go at that level. A neutral defect is the lowest of its neutral state and its charged ones with their carriers given to the crystal, at the band's edge or self-trapped. Each charge has the lowest sites, shape and spin that were found for it, so a level may join states on unlike sites. Levels are thermodynamic. Stable charges, structures and unlabelled values are HSE06's. A level at or just beyond an edge is of a localised state, and may lie inside the real gap, above all where HSE06's is too narrow. Another functional's values are for the same charges, from its own valence band, and may lie outside its own gap. They're left out where no such state was obtained in it, or its lowest isn't counted. A state isn't counted if a carrier has over 30% of its weight spread on the far half of the atoms, so shallow, hydrogen-like levels are missing, and such a donor or acceptor shows as charged across the gap. Nor is one in which the host breaks down at an extreme charge, by joining its anions with more holes than the parts bring or by further atoms leaving their sites, though most that have a milder charge's shape do count, as do most pairs with v_O at +2. Such states weren't searched in full. A state's energy is its cell's less the perfect cell's, with its electrons exchanged at the valence band's top and no reservoir for its atoms. Its nearest atoms are in Å from its middle. An atom's moment is the spin in its share of the cell, which can be a neighbour's dangling bond's. A small v is a vacancy.", "notes_with_values_in_HSE06_unless_they_name_another_method": [], "band_gap_eV": {"HSE06": 5.46, "PBE0": 6.2, "r2SCAN": 4.4}, "binding_energies": {"at_fixed_charge": [{"reaction": "v_O(+2) + v_O(+2) → v_O–v_O(+4)", "binding_eV": {"HSE06": -0.19, "PBE0": -0.2, "r2SCAN": -0.29, "r2SCAN_in_the_large_cell": -0.21}}, {"reaction": "v_O(+1) + v_O(+1) → v_O–v_O(+2)", "binding_eV": {"HSE06": 0.06, "PBE0": 0.06, "r2SCAN": -0.04, "r2SCAN_in_the_large_cell": -0.01}}, {"reaction": "v_O(0) + v_O(+1) → v_O–v_O(+1)", "binding_eV": {"HSE06": 0.33, "PBE0": 0.32, "r2SCAN": 0.3, "r2SCAN_in_the_large_cell": 0.31}}, {"reaction": "v_O(0) + v_O(0) → v_O–v_O(0)", "binding_eV": {"HSE06": 0.3, "PBE0": 0.29, "r2SCAN": 0.28, "r2SCAN_in_the_large_cell": 0.28}}], "by_fermi_level_in_HSE06": [{"fermi_level": "the valence band's top", "reaction": "v_O(+2) + v_O(+2) → v_O–v_O(+4)", "binding_eV": {"HSE06": -0.19}}, {"fermi_level": "mid-gap", "reaction": "v_O(+2) + v_O(+2) → v_O–v_O(+4)", "binding_eV": {"HSE06": -0.19}}, {"fermi_level": "the conduction band's bottom", "reaction": "v_O(0) + v_O(0) → v_O–v_O(0)", "binding_eV": {"HSE06": 0.3}}], "between_neutral_defects_in_HSE06": {"binding_eV": {"HSE06": 0.3}, "with_their_carriers_in_the_crystal": []}, "further_apart_in_r2SCAN": {"charge": 4, "about": "Some pairings beyond nearest neighbours, on the nearest pair's kinds of site, each relaxed once at its spin, with no search. A negative energy means that it's bound more strongly.", "pairings": [{"sites_apart_Å": 3.57, "energy_above_the_nearest_pair_eV": {"r2SCAN": 0.06}}, {"sites_apart_Å": 4.03, "energy_above_the_nearest_pair_eV": {"r2SCAN": 0.07}}, {"sites_apart_Å": 4.56, "energy_above_the_nearest_pair_eV": {"r2SCAN": 0.15}}, {"sites_apart_Å": 4.74, "energy_above_the_nearest_pair_eV": {"r2SCAN": 0.15}}, {"sites_apart_Å": 4.93, "energy_above_the_nearest_pair_eV": {"r2SCAN": 0.14}}, {"sites_apart_Å": 5.36, "energy_above_the_nearest_pair_eV": {"r2SCAN": 0.17}}, {"sites_apart_Å": 5.37, "energy_above_the_nearest_pair_eV": {"r2SCAN": 0.15}}, {"sites_apart_Å": 5.37, "energy_above_the_nearest_pair_eV": {"r2SCAN": 0.21}}]}}, "stable_charges_in_HSE06": [4, 2, 1, 0], "charge_transition_levels": [{"transition": "(+4/+2)", "above_valence_band_eV": {"HSE06": 3.4, "PBE0": 3.78, "r2SCAN": 2.61, "r2SCAN_in_the_large_cell": 2.65}, "below_conduction_band_in_HSE06_eV": 2.06}, {"transition": "(+2/+1)", "above_valence_band_eV": {"HSE06": 3.66, "PBE0": 4.04, "r2SCAN": 2.83, "r2SCAN_in_the_large_cell": 2.85}, "below_conduction_band_in_HSE06_eV": 1.8}, {"transition": "(+1/0)", "above_valence_band_eV": {"HSE06": 3.94, "PBE0": 4.33, "r2SCAN": 3.19, "r2SCAN_in_the_large_cell": 3.2}, "below_conduction_band_in_HSE06_eV": 1.52}], "levels_of_metastable_charges_between": [{"transition": "(+4/+3)", "above_valence_band_eV": {"HSE06": 3.5, "r2SCAN": 2.64}, "below_conduction_band_in_HSE06_eV": 1.96}, {"transition": "(+3/+2)", "above_valence_band_eV": {"HSE06": 3.3, "r2SCAN": 2.58}, "below_conduction_band_in_HSE06_eV": 2.17}], "parts_alone": {"v_O": {"stable_charges_in_HSE06": [2, 1, 0], "charge_transition_levels": [{"transition": "(+2/+1)", "above_valence_band_eV": {"HSE06": 3.53, "PBE0": 3.91, "r2SCAN": 2.73, "r2SCAN_in_the_large_cell": 2.75}, "below_conduction_band_in_HSE06_eV": 1.94}, {"transition": "(+1/0)", "above_valence_band_eV": {"HSE06": 3.92, "PBE0": 4.3, "r2SCAN": 3.17, "r2SCAN_in_the_large_cell": 3.17}, "below_conduction_band_in_HSE06_eV": 1.54}]}}, "states": [{"method": "HSE06", "charge": 4, "stable_for_fermi_levels_eV": [0.0, 3.4], "net_spin_μB": 0, "structure": "A 6-fold site of O is empty. A 6-fold site of O is empty. The two empty sites are 2.68 Å apart. Of the host's other atoms, these have drawn together: O–La from 2.85 to 2.36 Å. Of the host's other atoms, these have drawn apart: O–La from 2.52 to 3.46 Å and O–Al from 1.90 to 2.69 Å.", "energy_eV": {"HSE06": 1127.582}, "of_which_Kumagai_Oba_correction_eV": 0.601, "nearest_atoms": ["O -0.77 1.06 0.58", "Al 1.50 1.47 -2.28", "Al 1.47 -1.79 2.30", "Al -1.66 -0.26 -0.06", "O -0.98 -1.59 -0.96", "O -0.15 -2.30 3.08", "O 1.36 2.85 -1.03", "O 0.06 2.25 -3.18", "O 1.35 -0.18 3.23", "O 2.46 0.49 -1.03", "O 1.18 -3.10 1.00", "O 1.14 -0.11 -3.20", "La -1.36 3.04 -1.10", "O 2.68 -0.97 1.15", "O -2.51 -1.01 1.25", "La 1.47 1.52 1.16", "O -2.82 0.46 -1.12", "La -1.37 -0.12 3.39", "La -1.39 -0.15 -3.42", "La 1.47 -1.79 -1.18", "La -1.35 -3.35 1.12"]}, {"method": "HSE06", "charge": 3, "stable_for_fermi_levels_eV": null, "net_spin_μB": 1, "structure": "A 6-fold site of O is empty. A 6-fold site of O is empty. The two empty sites are 2.68 Å apart. Its largest moments, in μB, are 0.29 on Al and 0.11 on La.", "energy_eV": {"HSE06": 1131.085}, "of_which_Kumagai_Oba_correction_eV": 0.286}, {"method": "HSE06", "charge": 2, "stable_for_fermi_levels_eV": [3.4, 3.66], "net_spin_μB": 0, "structure": "A 6-fold site of O is empty. A 6-fold site of O is empty. The two empty sites are 2.68 Å apart.", "energy_eV": {"HSE06": 1134.38}, "of_which_Kumagai_Oba_correction_eV": 0.061, "nearest_atoms": ["Al 1.39 -0.15 -0.01", "Al -1.45 1.44 -2.25", "Al -1.44 -1.77 2.26", "O -0.03 2.28 -3.14", "O 0.12 -2.27 3.16", "O -1.43 2.84 -1.01", "O -1.11 -3.13 1.02", "O -1.43 -0.15 3.20", "O -1.10 -0.12 -3.22", "O 2.50 -1.04 1.16", "La 1.37 3.03 -1.09", "La -1.39 1.48 1.13", "O -2.69 -1.02 1.09", "O 2.69 0.48 -1.15", "O 1.47 1.45 1.04", "O 1.15 -1.73 -1.05", "O -2.58 0.48 -1.12", "La -1.36 -1.73 -1.14", "La 1.38 -0.15 -3.35", "La 1.37 -0.11 3.36", "La 1.37 -3.30 1.10"], "next_state_found": {"method": "HSE06", "higher_by_eV": {"HSE06": 0.24}, "net_spin_μB": 2, "structure": "A 6-fold site of O is empty. A 6-fold site of O is empty. The two empty sites are 2.68 Å apart. Its largest moments, in μB, are 0.44 on Al, 0.19 on La, 0.16 on Al, 0.15 on Al, 0.12 on O and 0.12 on La."}}, {"method": "HSE06", "charge": 1, "stable_for_fermi_levels_eV": [3.66, 3.94], "net_spin_μB": 1, "structure": "A 6-fold site of O is empty. A 6-fold site of O is empty. The two empty sites are 2.70 Å apart. Its largest moments, in μB, are 0.13 on Al, 0.12 on Al and 0.11 on Al.", "energy_eV": {"HSE06": 1138.04}, "of_which_Kumagai_Oba_correction_eV": -0.029, "nearest_atoms": ["Al -0.71 0.33 1.10", "Al 2.04 1.89 -1.14", "Al -0.73 -2.86 -1.15", "La 1.98 -1.24 0.01", "La -0.72 3.44 -0.01", "O -1.95 -1.82 -2.13", "O 0.69 2.76 -2.12", "O 0.70 -2.12 -2.12", "O -1.94 -0.64 2.14", "O -0.84 1.88 2.13", "O 2.10 3.36 0.02", "O -2.11 -3.35 0.02", "O 3.17 0.93 0.02", "O 0.52 -3.65 0.02", "O 1.79 0.34 -2.16", "O 0.73 -0.32 2.17", "O -2.14 0.94 -0.03", "La -0.72 0.34 -2.20", "La 1.99 1.88 2.21", "La -0.70 -2.81 2.21", "La -3.42 -1.23 0.00"]}, {"method": "HSE06", "charge": 0, "stable_for_fermi_levels_eV": [3.94, 5.46], "net_spin_μB": 0, "structure": "A 6-fold site of O is empty. A 6-fold site of O is empty. The two empty sites are 2.70 Å apart.", "energy_eV": {"HSE06": 1141.985}, "of_which_Kumagai_Oba_correction_eV": 0, "nearest_atoms": ["Al -0.70 0.30 1.06", "Al -0.72 -2.80 -1.11", "Al 2.00 1.86 -1.11", "La 1.94 -1.22 0.01", "La -0.71 3.40 0.00", "O -1.96 -0.62 2.15", "O -0.84 1.86 2.17", "O 0.70 2.76 -2.17", "La -0.71 0.32 -2.16", "O 0.70 -2.14 -2.16", "O 1.80 0.31 -2.16", "O -2.13 -3.38 0.02", "O 0.72 -0.34 2.17", "O 2.11 3.40 0.00", "O 0.54 -3.67 0.02", "O -1.97 -1.86 -2.18", "La 1.97 1.86 2.18", "O 3.21 0.95 0.02", "La -0.71 -2.78 2.18", "O -2.14 0.98 0.00", "La -3.38 -1.23 0.00"]}], "search": {"charges_tried": [-2, -1, 0, 1, 2, 3, 4], "r2SCAN_relaxations_in_the_small_cell": 248, "r2SCAN_relaxations_in_the_main_cell": 23, "HSE06_relaxations": 8}, "host_crystal": {"lattice": "relaxed in r²SCAN", "primitive_cell_Å": ["-2.6840 1.5496 4.3700", "-2.6840 -1.5496 -4.3700", "0.0000 -3.0992 4.3700"], "atoms_Å": ["La -2.6840 -1.5496 -1.0925", "La -2.6840 -1.5496 5.4625", "Al 0.0000 0.0000 0.0000", "Al -2.6840 -1.5496 2.1850", "O -2.8458 0.0000 3.2775", "O -2.5221 -3.0992 1.0925", "O -3.9450 -2.4646 3.2775", "O -1.4229 -0.6346 1.0925", "O -1.2610 -2.1842 3.2775", "O -4.1069 -0.9150 1.0925"], "static_permittivity_in_r2SCAN_xx_yy_zz": [25.7, 25.7, 28.8], "supercells": {"small": {"atoms": 80, "nearest_image_Å": 10.7}, "main": {"atoms": 160, "nearest_image_Å": 13.1, "matrix": [[-1, 1, -1], [-1, 1, 3], [3, 1, -1]], "k_point": [0.23, -0.23, -0.25]}, "large": {"atoms": 330, "nearest_image_Å": 16.1}}}, "run_times": ["search of many r²SCAN relaxations, four at a time, in the small cell, 10 runs (78 to 79 atoms): 330 to 1,063 s each on 16 vCPUs (AMD EPYC).", "r²SCAN relaxation, in the main cell, 32 runs: 46 to 316 s each on 8 vCPUs (AMD EPYC).", "HSE06 band edges, in the primitive cell (10 atoms): 12 s on 32 vCPUs (AMD EPYC).", "r²SCAN band edges, in the primitive cell, 2 runs (10 atoms): 6 to 11 s each on 32 vCPUs (AMD EPYC).", "HSE06 relaxation, in the main cell, 9 runs: 6 to 17 s each on one H100.", "r²SCAN relaxation, in the large cell, 5 runs: 5 to 10 s each on one H100.", "PBE0 relaxation, in the main cell, 5 runs: 5 to 9 s each on one H100.", "PBE0 band edges, in the primitive cell (10 atoms): 12 s on 32 vCPUs (AMD EPYC).", "HSE06 band edges, in the primitive cell (10 atoms): 35 s on 16 vCPUs (Intel Xeon).", "PBE0 band edges, in the primitive cell (10 atoms): 26 s on 16 vCPUs (Intel Xeon)."]}